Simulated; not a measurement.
{"formula": "LaHfAu2Ga2", "space_group": "P-6m2", "property": "Bader charges", "method": {"name": "r²SCAN, with Bader's analysis of the density", "program": "our DFT code", "known_error": "In our tests on over 100 crystals, our DFT code's and VASP's mean charges of an element differed by 0.01 e in the median, and by about 0.3 e at most, in perchlorates, where our DFT code's match a calculation with all the electrons."}, "notes": ["A Bader charge is not an oxidation state: in a salt it's usually smaller, and in an alloy it also counts how the atoms share the space.", "Our own script averages the atoms' charges, and gives any maximum of the density on a bond between two like atoms of a non-metal or metalloid to those atoms.", "Electrons between the atoms, as in an electride, count as an atom's unless the density has a maximum there.", "The values leave out spin–orbit coupling."], "caution": "The crystal's structure or ground state is in some doubt; see the notes after the results.", "structure": {"cell": {"a": 4.439, "c": 7.365}, "sites": [["La", "1a", 0, 0, 0], ["Hf", "1b", 0, 0, 0.5], ["Au", "2h", "1/3", "2/3", 0.2979], ["Ga", "2i", "2/3", "1/3", 0.2962]], "relaxed_in": "r²SCAN", "starting_structure": "a calculated one from the Open Quantum Materials Database"}, "values": {"mean_charges_e": {"La": 1.57, "Hf": 1.68, "Au": -1.42, "Ga": -0.21}, "mean_basin_volumes_Å3": {"La": 23.3, "Hf": 14.5, "Au": 25.6, "Ga": 18.3}}, "ground_state": {"method": "r²SCAN", "program": "our DFT code", "energy_above_hull_meV_per_atom": 14, "magnetic_order": "ferromagnetic"}, "notes_on_the_results": {"notes": ["The remaining notes are on the crystal's structure and ground state.", "DFT often gives a metal weak moments that the real one lacks, so this one's may not be real."]}, "run_times": {"this_property": ["Our DFT code, r²SCAN single point with Bader charges (6 atoms, 968 k-points, spin-polarised): 1.8 min on 4 vCPUs (AMD EPYC)."]}}